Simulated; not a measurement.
{"formula": "Rh3AgZn4", "space_group": "P4/mmm", "property": "relaxed structure and formation energy", "method": {"name": "r²SCAN", "program": "dft", "known_error": "On alloys and other crystals with few anions or none in our tests, it missed measured formation enthalpies by 0.05 eV per atom and volumes by 1.5% on average. Its competing phases and elements may have used one too. Put on one zero, their energies agreed within 0.13 meV per atom in nine of ten, but about one magnetic run in fifty ended in another state."}, "notes": ["A learned potential took the relaxation's first steps, and DFT finished it. No distortion of lower symmetry was looked for, except any that an order of spins or orbitals brings, so the crystal may be unstable against one.", "The hull is built from a list of measured and predicted phases of these elements, in the same method. Most of those were relaxed by a learned potential and then loosely by DFT, which in a few left the potential's cell as it was.", "In our tests the cohesive energies of 22 transition metals missed by 0.4 eV per atom on average, and a compound carries its elements' errors in proportion.", "The states at the Fermi level are averaged over about 0.1 eV.", "A label such as Rh1 counts that element's sites, in the structure's order.", "The formation energy is relative to fcc Rh, fcc Ag and hcp Zn.", "Our list of phases has no other structure of this formula, so none was compared."], "values": {"formation_energy_eV_per_atom": -0.397, "energy_above_hull_meV_per_atom": 0, "cohesive_energy_eV_per_atom": 3.53, "band_gap_eV": 0.0, "states_at_fermi_level_per_eV_per_atom": 0.22, "unenhanced_sommerfeld_coefficient_mJ_per_K2_per_mol_of_atoms": 0.52, "density_g_per_cm3": 10.27, "volume_Å3_per_atom": 13.71, "magnetic_order": "none", "dimensions_of_bonding": 3, "is_polar": false, "nearest_neighbours_Å": {"Rh–Zn": 2.57, "Ag–Zn": 2.65}, "neighbours": {"Rh1": "8 Zn at 2.57 Å and 6 Rh (4 at 3.00 and 2 at 3.04 Å)", "Rh2": "8 Zn at 2.65 Å, 4 Ag at 3.00 Å and 2 Rh at 3.04 Å", "Rh3": "8 Zn at 2.57 Å, 4 Rh at 3.00 Å and 2 Ag at 3.04 Å", "Ag": "8 Zn at 2.65 Å and 6 Rh (4 at 3.00 and 2 at 3.04 Å)", "Zn": "6 Rh (4 at 2.57 and 2 at 2.65 Å), 2 Ag at 2.65 Å and 5 Zn (1 at 2.91 and 4 at 3.00 Å)"}, "lowest_mixture_of_other_formulas": [{"formula": "Rh3Zn4", "space_group": "R-3", "share_of_atoms": 0.875, "formation_energy_eV_per_atom": -0.451, "structure_is_from": "Alexandria"}, {"formula": "Ag", "share_of_atoms": 0.125}], "energy_above_that_mixture_meV_per_atom": -3}, "structure": {"cell": {"a": 4.244, "c": 6.089}, "sites": [["Rh", "1a", 0, 0, 0], ["Rh", "1b", 0, 0, 0.5], ["Rh", "1c", 0.5, 0.5, 0], ["Ag", "1d", 0.5, 0.5, 0.5], ["Zn", "4i", 0, 0.5, 0.2393]], "relaxed_in": "r²SCAN", "before_relaxation": {"source": "a guess, made by putting other elements into another crystal's structure, and relaxing or resizing it with learned potentials", "space_group": "P4/mmm", "cell": {"a": 4.248, "c": 6.065}, "sites": [["Rh", "1a", 0, 0, 0], ["Rh", "1b", 0, 0, 0.5], ["Rh", "1c", 0.5, 0.5, 0], ["Ag", "1d", 0.5, 0.5, 0.5], ["Zn", "4i", 0, 0.5, 0.2397]]}}, "notes_on_the_results": {"notes": ["The relaxed crystal is itself among the listed phases, one built by analogy with a form of MgRh₃Zn₄.", "No lower state came from starting with parallel spins."]}, "run_times": {"relaxation_and_ground_state": ["The learned potential PET-MAD, first guess at the structure, which DFT may not use (8 atoms): 14 s on 4 vCPUs (Intel Xeon).", "r²SCAN single point, 5 runs (8 atoms): from 7 s (294 k-points, light settings) to 17 s (768 k-points) on 4 vCPUs (AMD EPYC), summing to 56 s.", "r²SCAN relaxation (8 atoms, 360 k-points, 4 steps): 12 s on 4 vCPUs (AMD EPYC).", "r²SCAN single point with band energies (8 atoms, 392 k-points, bands at 193 k-points): 19 s on 4 vCPUs (AMD EPYC).", "Together these used 6.7 vCPU-minutes."]}}